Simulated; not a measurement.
{"formula": "CuAuS4", "space_group": "P2/c", "property": "orbital make-up of the electronic states", "method": {"name": "r²SCAN, with Löwdin's projections of the states", "program": "our DFT code", "known_error": "In our tests on 61 crystals, our DFT code and VASP agreed within 0.05 eV on a centre and 1 point on a share nine times in ten, but another choice of orbitals often changes a share by 10 to 60% of itself, and typically moves a centre by 0.1 eV, or by 0.3 for an early metal's d and 0.7 for a metal's p."}, "notes": ["Our DFT code projects the states on free atoms' orbitals, made orthogonal by Löwdin's method, and our own script averages over energy, so counts and shares are approximate.", "A shell's centre is the mean energy of the middle 80% of its filled states, over all its element's atoms, and its marks are the means around their 10% and 90% points. Its count includes its share of the bonds, so a formally empty shell has one too.", "Energies are from the valence-band top, and states are counted down to −12 eV, or −17 for S 3p. A shell may have gaps between its marks, so its centre is a mean and needn't be a level. Weight in a distant band can pull a mark far out, and the centre too.", "The shares of the highest filled and the lowest empty state are means over any states that are degenerate with them. Those within 0.3 eV can differ, since a flatter band nearby can outweigh that state.", "The rest of the states lies in shells that aren't named, such as most elements' outer s, or in no orbital, as between the atoms. Most metals' empty p shells aren't projected on, so their neighbours' counts and shares take in part of that weight.", "These states are calculated without spin–orbit coupling, which would split Au 5d.", "The remaining notes are on the crystal's structure and ground state.", "r²SCAN puts Cu's and Ag's filled d levels too high, so such a compound's gap is typically 0.6 to 1.1 eV too narrow, and can close."], "values": {"filled_shells": {"Cu 3d": {"electrons_per_atom": 9.7, "centre_eV": -2.35, "lower_mark_eV": -4.0, "upper_mark_eV": -1.1}, "Au 5d": {"electrons_per_atom": 9.2, "centre_eV": -5.03, "lower_mark_eV": -7.0, "upper_mark_eV": -3.3}, "S 3p": {"electrons_per_atom": 4.4, "centre_eV": -4.36, "lower_mark_eV": -8.1, "upper_mark_eV": -1.1}}, "shares_within_0.3_eV_of_the_valence_band_top_percent": {"S 3p": 67, "Cu 3d": 25, "Au 5d": 3, "the rest": 6}, "shares_within_0.3_eV_of_the_conduction_band_bottom_percent": {"S 3p": 63, "Au 5d": 20, "Cu 3d": 8, "the rest": 10}, "shares_of_the_highest_filled_state_percent": {"S 3p": 71, "Cu 3d": 23, "Au 5d": 2, "the rest": 4}, "shares_of_the_lowest_empty_state_percent": {"S 3p": 70, "Au 5d": 22, "Cu 3d": 1, "the rest": 7}}, "structure": {"cell": {"a": 7.634, "b": 4.256, "c": 8.41, "beta": 123.22}, "sites": [["Cu", "2e", 0, 0.0489, 0.25], ["Au", "2b", 0.5, 0.5, 0], ["S", "4g", 0.1952, 0.3904, 0.1919], ["S", "4g", 0.2803, 0.1353, 0.0341]], "relaxed_in": "r²SCAN", "starting_structure": "a calculated one from the Alexandria database"}, "ground_state": {"method": "r²SCAN", "program": "our DFT code", "energy_above_hull_meV_per_atom": 37, "magnetic_order": "none"}, "run_times": {"this_property": ["Our DFT code, r²SCAN single point with density of states (12 atoms, 112 k-points, 832-point k-mesh for the density of states): 23 s on 16 vCPUs (AMD EPYC)."]}}